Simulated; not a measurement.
{"formula": "YOF", "space_group": "P4/nmm", "property": "point defect", "of": {"defect": "interstitial Y"}, "method": {"name": "r²SCAN supercell at one k-point, searched from several starting structures in PBEsol, corrected for its size, and set against HSE06's band edges", "program": "VASP 6.6.1, with our DFT code for the band edges and the permittivity, and pydefect 0.10.1 for the correction", "known_error": "This sort of defect wasn't checked systematically, but donors' levels deeper than 0.1 eV were 0.4 eV from measured ones on average, and anion vacancies' 0.6 eV; formation energies were 0.5 eV off for Schottky and Frenkel pairs, nearly all in halides, and a like calculation of neutral oxygen vacancies was 0.8 eV off."}, "notes": ["Charges from +3 to −1 were calculated, in a supercell of 60 atoms whose images lie 10.2 Å apart. There, at one mean-value k-point, away from Γ, VASP relaxed nine defect structures with PBEsol, and then, with r²SCAN, the best at each charge that the defect held. A relaxation stops, often at its first step in the second functional, once it is predicted to gain under 4 meV more in the first or 8 meV in the second, and that gain is counted. One that runs out of steps may have up to 50 meV left. The size correction (after Kumagai and Oba) uses a static permittivity of 9.2 to 15.8 by axis.", "The remaining notes are on the crystal's structure and ground state.", "A real form can lie above another if it is made at high pressure or temperature. DFT can also misrank two forms, as r²SCAN puts rutile above anatase, and hcp Co above bcc.", "The gap in r²SCAN is typically 20 to 30% too narrow, by our tests."], "values": {"host_band_gap_eV": 6.64, "stable_charges": [3, 2, 1, 0, -1], "transition_levels": [{"charges": "+3/+2", "above_valence_band_eV": 3.68, "below_conduction_band_eV": 2.96}, {"charges": "+2/+1", "above_valence_band_eV": 4.18, "below_conduction_band_eV": 2.45}, {"charges": "+1/0", "above_valence_band_eV": 5.35, "below_conduction_band_eV": 1.29}, {"charges": "0/-1", "above_valence_band_eV": 5.68, "below_conduction_band_eV": 0.96}], "formation_energy_with_fermi_level_at_valence_band_top_eV": {"+3": -7.63, "+2": -3.95, "+1": 0.23, "0": 5.58, "-1": 11.26}, "formation_energy_with_fermi_level_in_mid_gap_eV": 2.32, "growth_for_these_energies": {"favours_the_defect": "most", "chemical_potentials_from_elements_at_0_K_eV": {"Y": 0.0}, "in_equilibrium_with": ["elemental Y"]}, "opposite_growth": {"chemical_potentials_from_elements_at_0_K_eV": {"Y": -8.13}, "in_equilibrium_with": ["O₂ gas at 1000 K and 1 bar", "solid Y₃O₂F₅ (structure by analogy)"], "adds_to_formation_energy_eV": 8.13}, "unpaired_electrons": {"+3": 0, "+2": 1, "+1": 2, "0": 1, "-1": 0}, "capture_of_a_carrier": {"charge_before": 2, "captures": "hole", "zero_phonon_line_eV": 3.68, "relaxation_energy_eV": 0.94, "mean_phonon_energy_meV": 60, "huang_rhys_factor": 15.7, "classical_barrier_to_nonradiative_capture_eV": 1.98, "emission_peak_if_radiative_eV": 2.74, "emission_width_at_300_K_eV": 0.62}}, "structure": {"origin_choice": 2, "cell": {"a": 3.833, "c": 5.45}, "sites": [["Y", "2c", 0.25, 0.25, 0.2113], ["O", "2a", 0.75, 0.25, 0], ["F", "2b", 0.75, 0.25, 0.5]], "relaxed_in": "r²SCAN", "starting_structure": "a calculated one from the Materials Project"}, "ground_state": {"method": "r²SCAN", "program": "our DFT code", "energy_above_hull_meV_per_atom": 17, "magnetic_order": "none"}, "notes_on_the_results": {"notes": ["Aligned by the mean electrostatic potential, HSE06's valence-band top lies 0.73 eV below r²SCAN's, and its conduction-band bottom 0.34 eV above r²SCAN's, whose gap is 5.57 eV with the supercell's settings. Unless it is said below, a deep level stays put while those edges move, so its depth changes by that edge's shift.", "At a charge of +3, it has 4 O at 2.25 Å and 4 F at 2.30 Å. At a charge of +2, with one unpaired electron and 77% of the atoms' spin on two Y, it has 4 O at 2.30 Å, 4 F at 2.33 Å and 1 Y at 2.76 Å. At a charge of +1, with two unpaired electrons and 48% of the atoms' spin on one Y, it has 4 O at 2.35 Å, 4 F at 2.37 Å and 1 Y at 2.77 Å. At a charge of 0, with one unpaired electron and 40% of the atoms' spin on one Y, it has 4 O at 2.34 Å, 4 F at 2.39 Å and 1 Y at 2.75 Å. At a charge of −1, it has 4 O at 2.33 Å, 4 F at 2.41 Å and 1 Y at 2.74 Å.", "At a charge of +2 the defect can capture a hole from the valence-band top, which frees 3.68 eV. The atoms then move, by 1.6 amu^½ Å in mass-weighted distance, and give 0.94 eV to phonons, so the emission peaks at 2.74 eV. Of that relaxation, 0.45 eV is the correction for the cell's size, mostly for the ions' polarisation beyond it. The motion and its forces are only those within the cell. By the forces that set off that motion, the phonons' mean energy is 60 meV, and so the Huang–Rhys factor is 16. That makes the band 0.56 eV wide at half its height in the cold, and 0.62 eV at 300 K. The two states' parabolas cross 2.0 eV up, which is the classical barrier to capture without light. Any error in HSE06's gap passes into these energies. Stiff modes rule the phonons' mean energy, so the Huang–Rhys factor is a lower bound. The hole is taken from its band's edge, though by this method it first traps itself in this crystal, by 0.90 eV, which would lower the zero-phonon line by as much. In our tests in GaN, this method's emission peaks were 0.15 to 0.9 eV too low.", "F₂ and O₂ are taken as no richer than at 1000 K and 1 bar, and all else is at 0 K. With the Fermi level less than 2.54 eV above the valence-band top its energy is below zero, so it would form until it had pushed the Fermi level back.", "The size correction reaches 2.3 eV, so the energy at a charge of +3 is less sure. Each charge's spin was chosen in PBEsol, at a k-point that splits degenerate levels, so a higher one may be the true one. Only its likeliest places were calculated, so a lower one may have been missed. Only the nearest neighbours are listed, so longer bonds may be left out. Where Y has a partly filled d shell, its levels are less sure, since r²SCAN misplaces such a shell. HSE06 often makes so wide a gap too narrow, by a few tenths of an eV or, in the widest, by over 2 eV, so levels may lie further from one edge or both than is given, and one just inside the true gap may be missed. The edges' error also passes into the formation energies of charged states, and of those with a shallow or localised carrier.", "The remaining notes are on the crystal's structure and ground state.", "The crystal lies 17 meV per atom above another structure of this formula, a measured one (COD 2106385) in space group R-3m."]}, "run_times": {"this_property": ["Our DFT code, r²SCAN single point (6 atoms, 108 k-points): 4 s on 4 vCPUs (AMD EPYC).", "Our DFT code, HSE06 single point with band energies (6 atoms, 64 k-points, bands at 4 k-points): 15 s on 16 vCPUs (AMD EPYC).", "Our DFT code, r²SCAN single point with band energies (6 atoms, 216 k-points, bands at 4 k-points): 5 s on 4 vCPUs (AMD EPYC).", "Our DFT code, r²SCAN DFPT Γ-point phonons, permittivity and Born charges with their ground state (6 atoms, 108 k-points, 108-point k-mesh for the density and further k-points of its own for the field's response): 17 s on 4 vCPUs (AMD EPYC).", "pydefect, finite-size charge corrections, 14 runs: 2 to 3 s each on 4 vCPUs, summing to 32 s.", "Its runs, timed or not, include those on the perfect crystal, and any on an element, but not those behind its hull of competing phases."]}}